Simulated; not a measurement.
{"formula": "NaMnZrS3", "space_group": "Cmcm", "property": "magnetic ground state among collinear orders", "method": {"name": "r²SCAN", "program": "dft", "known_error": "On metals of V to Ni other than oxides and halides in our tests, it told rightly whether a magnet has a net moment or is an antiferromagnet in 82 of 96, made strong magnets' net moments 14% too large on average, and gave moments to 13 of 22 that have no magnetic order. Its competing phases and elements may have used any of our builds. Put on one zero, their energies agreed within 0.13 meV per atom in nine of ten, but about one magnetic run in fifty ended in another state."}, "notes": ["The moments are spins alone, and a site's is that within a sphere whose radius is about 0.4 of its atom's shortest bond.", "A label such as S1 counts that element's sites, in the structure's order.", "Without a U, r²SCAN can turn an insulating sulfide or selenide with moments into a metal, as r²SCAN did GaV₄S₈ in our tests, though most such metals had no gap in HSE06 either.", "r²SCAN can give a metal moments that are too large, or that the real one lacks, and can choose the wrong order."], "caution": "Some of these results are doubtful; see the notes after them.", "values": {"magnetic_order": "ferromagnetic", "kind_of_order_is_decided_in_this_method": false, "net_moment_μB_per_formula_unit": 4.0, "magnetisation_T": 0.38, "site_moments_μB": {"Mn": 3.68, "Zr": -0.23, "S1": 0.07, "S2": 0.05}, "spin_polarisation_at_fermi_level_percent": -100, "whole_band_gap_of_the_insulating_spin_eV": 1.02, "list_of_orders": [{"order": "parallel spins", "energy_meV_per_magnetic_atom": 0}, {"order": "spins opposed in none of the Mn–Mn pairs at 3.77 Å, none at 5.05 Å and all at 6.83 Å", "energy_meV_per_magnetic_atom": 0.7}, {"order": "spins opposed in all of the Mn–Mn pairs at 3.77 Å, all at 5.05 Å and half at 6.83 Å", "energy_meV_per_magnetic_atom": 43}, {"order": "spins opposed in none of the Mn–Mn pairs at 3.77 Å, half at 5.05 Å and none at 6.83 Å", "energy_meV_per_magnetic_atom": 85}]}, "structure": {"cell": {"a": 3.768, "b": 13.127, "c": 9.939}, "sites": [["Na", "4c", 0, 0.256, 0.25], ["Mn", "4c", 0, 0.5349, 0.25], ["Zr", "4a", 0, 0, 0], ["S", "4c", 0, 0.9254, 0.25], ["S", "8f", 0, 0.368, 0.5563]], "relaxed_in": "r²SCAN", "starting_structure": "a calculated one from the Alexandria database"}, "ground_state": {"method": "r²SCAN", "program": "dft", "energy_above_hull_meV_per_atom": 76}, "notes_on_the_results": {"notes": ["By their coarse meshes of k-points, the list's energies can be several meV off.", "The polarisation is averaged over about 0.1 eV, and is negative since it favours the minority spin.", "The magnetic order is undecided, since the lowest states are too close to rank with confidence. One of them has opposed spins and no net moment, and the values are for another.", "This is the lowest state found from ten collinear starts. The list's distances and energies, per Mn, are from rougher runs with fewer k-points, on the structure relaxed from parallel spins. With the full k-points, and relaxed only where that promised a gain, the best other state lies 1.9 meV per Mn higher. The list leaves out further states, from +86 up.", "It is a half-metal, with its gap in the majority spin."]}}